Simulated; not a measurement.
{"formula": "Zr2Nb4In3C3", "space_group": "C2/c", "property": "electric field gradients and quadrupole couplings", "method": {"name": "r²SCAN", "program": "dft", "known_error": "In our tests on 74 crystals, 83 quadrupole couplings of various elements lay typically 10% from the measured ones, and within 25% four times in five, though small ones can be far off."}, "notes": ["The gradients are for atoms at rest. Vzz is the tensor's principal value of largest size. A coupling is the size of eQVzz/h, for the isotope's tabulated quadrupole moment Q (Stone, IAEA, INDC(NDS)-0833, 2021). A site's number counts its element's sites in the structure's order.", "Spin–orbit coupling is left out, which can move the gradients at and beside In. In our tests it moved some heavy elements' by next to nothing, and Bi's in Bi₂Se₃ by over half."], "caution": "Some of these results are doubtful; see the notes after them.", "structure": {"cell": {"a": 9.673, "b": 5.587, "c": 15.02, "beta": 102.51}, "sites": [["Zr", "8f", 0.0507, 0.0817, 0.9091], ["Nb", "8f", 0.11, 0.4116, 0.0799], ["Nb", "8f", 0.2255, 0.4191, 0.4201], ["In", "4e", 0, 0.5579, 0.25], ["In", "8f", 0.1801, 0.096, 0.2514], ["C", "4c", 0.25, 0.25, 0], ["C", "8f", 0.0851, 0.2546, 0.5]], "relaxed_in": "r²SCAN", "starting_structure": "a calculated one from the Open Quantum Materials Database"}, "values": {"sites": {"Zr": {"Vzz_1e21_V_per_m2": 3.64, "asymmetry": 0.4, "isotope": "91Zr", "quadrupole_coupling_size_MHz": 15.5, "highest_NQR_line_MHz": 4.51}, "Nb1": {"Vzz_1e21_V_per_m2": 3.83, "asymmetry": 0.41, "isotope": "93Nb", "quadrupole_coupling_size_MHz": 29.6, "highest_NQR_line_MHz": 4.87}, "Nb2": {"Vzz_1e21_V_per_m2": 3.87, "asymmetry": 0.44, "isotope": "93Nb", "quadrupole_coupling_size_MHz": 29.9, "highest_NQR_line_MHz": 4.91}, "In1": {"Vzz_1e21_V_per_m2": -21.7, "asymmetry": 0.17, "Vzz_axis": "at 36° to its shortest bond (to Nb)", "isotope": "115In", "quadrupole_coupling_size_MHz": 404, "highest_NQR_line_MHz": 67.2}, "In2": {"Vzz_1e21_V_per_m2": -21.9, "asymmetry": 0.19, "Vzz_axis": "at 36° to its shortest bond (to Nb)", "isotope": "115In", "quadrupole_coupling_size_MHz": 408, "highest_NQR_line_MHz": 67.9}, "C1": {"Vzz_1e21_V_per_m2": 0.39, "asymmetry": 0.22}, "C2": {"Vzz_1e21_V_per_m2": 0.29, "asymmetry": 0.8}}}, "ground_state": {"method": "r²SCAN", "program": "dft", "energy_above_hull_meV_per_atom": 0, "magnetic_order": "none"}, "notes_on_the_results": {"notes": ["By Löwdin's projections, In1's p orbital along the axis of Vzz holds 1.00 electrons, and the two across it 0.64 each on average; In2's p orbital along the axis of Vzz holds 1.00 electrons, and the two across it 0.65 each on average. These counts move charge from anions to cations, so they compare only between sites with like neighbours, and to about 0.03 electron. In our tests such counts followed large changes of a gradient, but not always those of about 10%.", "At Zr, Nb1, Nb2, C1 and C2, a coarser mesh of k-points may change the gradient by up to a quarter, or by 0.04 × 10²¹ V/m² where it is small."]}, "run_times": {"this_property": ["r²SCAN single point with electric field gradients, 2 runs (24 atoms): 20 s (225 k-points) and 40 s (540 k-points) on 16 vCPUs (AMD EPYC).", "r²SCAN single point (24 atoms, 225 k-points): 38 s on 16 vCPUs (Intel Xeon).", "Together these used 26 vCPU-minutes."]}}